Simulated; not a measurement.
{"formula": "Ta3W2Pd", "space_group": "P4/mmm", "property": "relaxed structure and formation energy", "method": {"name": "r²SCAN", "program": "dft", "known_error": "On alloys and other crystals with few anions or none in our tests, it missed measured formation enthalpies by 0.05 eV per atom and volumes by 1.5% on average. Its competing phases and elements may have used any of our builds. Put on one zero, their energies agreed within 0.13 meV per atom in nine of ten, but about one magnetic run in fifty ended in another state."}, "notes": ["A learned potential took the relaxation's first steps, and DFT finished it. No distortion of lower symmetry was looked for, except any that an order of spins or orbitals brings, so the crystal may be unstable against one.", "The values with spin–orbit coupling rest on a further run, with no atom moved. All the others leave it out.", "The hull is built from a list of measured and predicted phases of these elements, in the same method. Most of those were relaxed by a learned potential and then loosely by DFT, which in a few left the potential's cell as it was.", "In our tests the cohesive energies of 22 transition metals missed by 0.4 eV per atom on average, and a compound carries its elements' errors in proportion.", "The states at the Fermi level are averaged over about 0.1 eV.", "A label such as Ta1 counts that element's sites, in the structure's order.", "The formation energy is relative to bcc Ta, bcc W and fcc Pd (ferromagnetic in r²SCAN, unlike the real metal; the moments lower that metal by about 10 meV per Pd atom).", "Our list of phases has no other structure of this formula, so none was compared."], "structure": {"cell": {"a": 3.252, "c": 9.522}, "sites": [["Ta", "1a", 0, 0, 0], ["Ta", "2g", 0, 0, 0.327], ["W", "2h", 0.5, 0.5, 0.1709], ["Pd", "1d", 0.5, 0.5, 0.5]], "relaxed_in": "r²SCAN", "before_relaxation": {"source": "a calculated one from the Alexandria database", "space_group": "P4/mmm", "cell": {"a": 3.272, "c": 9.57}, "sites": [["Ta", "1a", 0, 0, 0], ["Ta", "2g", 0, 0, 0.3265], ["W", "2h", 0.5, 0.5, 0.1707], ["Pd", "1d", 0.5, 0.5, 0.5]]}}, "values": {"formation_energy_eV_per_atom": -0.116, "energy_above_hull_meV_per_atom": 80, "cohesive_energy_eV_per_atom": 7.43, "band_gap_eV": 0.0, "states_at_fermi_level_per_eV_per_atom": 0.85, "unenhanced_sommerfeld_coefficient_mJ_per_K2_per_mol_of_atoms": 2.0, "density_g_per_cm3": 16.77, "volume_Å3_per_atom": 16.78, "magnetic_order": "none", "formation_energy_with_spin_orbit_eV_per_atom": -0.115, "band_gap_with_spin_orbit_eV": 0.0, "states_at_fermi_level_with_spin_orbit_per_eV_per_atom": 0.79, "dimensions_of_bonding": 3, "is_polar": false, "nearest_neighbours_Å": {"Ta–W": 2.74, "Ta–Pd": 2.83}, "neighbours": {"Ta1": "8 W at 2.82 Å and 6 Ta (2 at 3.11 and 4 at 3.25 Å)", "Ta2": "4 W at 2.74 Å, 4 Pd at 2.83 Å and 6 Ta (1 at 3.11, 4 at 3.25 and 1 at 3.29 Å)", "W": "8 Ta (4 at 2.74 and 4 at 2.82 Å), 1 Pd at 3.13 Å and 5 W (4 at 3.25 and 1 at 3.26 Å)", "Pd": "8 Ta at 2.83 Å, 2 W at 3.13 Å and 4 Pd at 3.25 Å"}, "lowest_mixture_of_other_formulas": [{"formula": "TaW", "space_group": "Imma", "share_of_atoms": 0.667, "formation_energy_eV_per_atom": -0.107, "structure_is_from": "OQMD"}, {"formula": "TaPd", "space_group": "P4/nmm", "share_of_atoms": 0.333, "formation_energy_eV_per_atom": -0.374, "structure_is_from": "the Materials Project"}], "energy_above_that_mixture_meV_per_atom": 80}, "notes_on_the_results": {"notes": ["No lower state came from starting with parallel or opposed spins."]}, "run_times": {"relaxation_and_ground_state": ["The learned potential PET-MAD, first guess at the structure, which DFT may not use (6 atoms): 13 s on 4 vCPUs (AMD EPYC).", "r²SCAN single point, 13 runs: from 12 s (6 atoms, 324 k-points, light settings) to 50 s (12 atoms, 192 k-points, spin-polarised, light settings) on 4 vCPUs (Intel Xeon), summing to 5.3 min.", "r²SCAN relaxation (6 atoms, 384 k-points, 6 steps): 26 s on 4 vCPUs (Intel Xeon).", "r²SCAN single point with band energies (6 atoms, 432 k-points, bands at 205 k-points): 31 s on 4 vCPUs (Intel Xeon).", "r²SCAN single point with density of states (6 atoms, 243 k-points, 1,944-point k-mesh for the density of states): 19 s on 4 vCPUs (Intel Xeon).", "r²SCAN+SOC single point with density of states (6 atoms, 243 k-points, 1,944-point k-mesh for the density of states): 13 s on 16 vCPUs (AMD EPYC).", "Together these used 31 vCPU-minutes."]}}